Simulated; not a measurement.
{"formula": "CoRh2IrO8", "space_group": "P2/m", "property": "Mössbauer parameters", "of": {"nucleus": "193Ir"}, "method": {"name": "r²SCAN", "program": "dft", "known_error": "These runs use the DFT code's usual PAW data, as the ground state did."}, "notes": ["The hyperfine field rests on the calculated magnetic order, leaves out its orbital and dipolar parts, which can be as large, and isn't given as a value. It has hardly been tested at this nucleus, and may be several times off.", "Spin–orbit coupling is left out, which can move the gradients at and beside Ir. In our tests it moved some heavy elements' by next to nothing, and Bi's in Bi₂Se₃ by over half.", "The gradients are those of the magnetic state, whose order, uneven filling of the orbitals or slight distortion can give a site a gradient or an asymmetry that the structure's symmetry forbids.", "The remaining notes are on the crystal's structure and ground state.", "r²SCAN+U can choose the wrong magnetic order, or give one to a crystal that really has none."], "caution": "The crystal's structure or ground state is in some doubt; see the notes after the results.", "values": {"sites": {"Ir": {"isomer_shift_mm_per_s": -0.01, "quadrupole_splitting_mm_per_s": -3.66, "Vzz_1e21_V_per_m2": -23.6, "asymmetry": 0.12, "Vzz_axis": "along b", "contact_hyperfine_field_T": null}}}, "structure": {"cell": {"a": 4.442, "b": 6.079, "c": 4.457, "beta": 90.07}, "sites": [["Co", "1a", 0, 0, 0], ["Rh", "2l", 0.5, 0.2452, 0.5], ["Ir", "1b", 0, 0.5, 0], ["O", "2m", 0.298, 0, 0.6964], ["O", "2n", 0.3006, 0.5, 0.6958], ["O", "4o", 0.1913, 0.2446, 0.1877]], "relaxed_in": "r²SCAN+U (U = 2.3 eV on Co)", "starting_structure": "a calculated one from the Alexandria database"}, "ground_state": {"method": "r²SCAN+U", "program": "dft", "energy_above_hull_meV_per_atom": 14, "magnetic_order": "ferrimagnetic"}, "notes_on_the_results": {"notes": ["The parameters are for atoms at rest. Velocities are for the γ ray of 73 keV. They are calculated without the U, on the structure and in the magnetic order that r²SCAN+U gave. The splitting has the sign of eQVzz, for the ground level's tabulated quadrupole moment Q of +751 mb (Stone, IAEA, INDC(NDS)-0833, 2021).", "At Ir the calculation gives a contact hyperfine field of +9.7 T, counted as positive along the crystal's net spin moment.", "By Löwdin's projections in the DFT code, Ir's d orbitals hold 6.83 electrons, and dxy + dx²−y² − (dxz + dyz)/2 − dz² is −0.10, with z along the axis of Vzz. These counts move charge from anions to cations, so they compare only between sites with like neighbours, and to about 0.03 electron. A positive imbalance makes Vzz more positive, but uneven p orbitals, which aren't counted, often outweigh it.", "The isomer shift is against Ir metal, from the density at the nucleus by a straight line that is fitted to the measured shifts of 7 sites. So few sites make the known error itself unsure, and five of them are complex ions, which we calculated in salts of our own choice.", "The remaining notes are on the crystal's structure and ground state.", "The crystal's structure is within 0.1 Å of space group Cmmm.", "The crystal's relaxation began in space group Cmmm with 12 atoms in the primitive cell, and didn't keep that symmetry.", "The crystal comes out as a metal with its U, which suits insulators: a U favours moments, and an order of charges or orbitals that would open a gap can be missed."]}, "run_times": {"this_property": ["r²SCAN single point with electric field gradients (12 atoms, 1,512 k-points, spin-polarised): 59 s on 16 vCPUs (Intel Xeon).", "r²SCAN single point with electric field gradients on a coarser k-mesh as a check (12 atoms, 756 k-points, spin-polarised): 74 s on 16 vCPUs (Intel Xeon).", "r²SCAN single point (12 atoms, 72 k-points, spin-polarised): 41 s on 4 vCPUs (AMD EPYC).", "r²SCAN single point, 2 runs (12 atoms, 756 k-points, spin-polarised): 73 to 82 s each on 16 vCPUs (AMD EPYC).", "Together these used 80 vCPU-minutes."]}}